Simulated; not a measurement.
{"formula": "ZrTeS4", "space_group": "C2/m", "property": "effective masses", "method": {"name": "r²SCAN+rVV10 without spin–orbit coupling or phonons, as the bare bands' conductivity masses, averaged over each edge's carriers at 300 K", "program": "The DFT code and BoltzTraP2 26.3.1", "known_error": "In our tests against HSE06 with spin–orbit coupling, r²SCAN's mean masses were 8% off for the electrons of 12 semiconductors and 13% off for the holes of nine, which were mostly too light."}, "notes": ["The layers lie in the bc plane.", "A carrier's mass is the harmonic mean over directions.", "The distance to the next band is the least at one k-point, among the states within 0.1 eV of the edge.", "Spin–orbit coupling on its heavy atoms can change the masses markedly.", "Coordinates of k are in the reciprocal axes of the conventional cell.", "The remaining notes are on the crystal's structure and ground state.", "Without spin–orbit coupling, a narrow gap in r²SCAN+rVV10 of a compound of Sb, Te, Hg or Tl can be too wide as well as too narrow."], "values": {"electron_mass_mₑ": 0.46, "electron_masses_by_direction_mₑ": {"along b": 0.21, "at 9° from the normal to the ab plane": 0.81, "at 9° from a": 2.2}, "electron_mass_within_layers_mₑ": 0.34, "electron_density_of_states_mass_mₑ": 0.75, "effective_density_of_conduction_states_at_300_K_per_cm3": 1.6e+19, "conduction_bottom_at": "zone-boundary point k = (0, 0, 0.5)", "distance_to_the_next_conduction_band_eV": 0.12, "hole_mass_mₑ": 0.31, "hole_masses_by_direction_mₑ": {"at 3° from c": 0.16, "along b": 0.41, "at 3° from the normal to the bc plane": 0.88}, "hole_mass_within_layers_mₑ": 0.24, "hole_density_of_states_mass_mₑ": 0.36, "effective_density_of_valence_states_at_300_K_per_cm3": 5.5e+18, "valence_top_at": "zone-boundary point k = (0, 0, 0.5)", "distance_to_the_next_valence_band_eV": 0.99}, "structure": {"cell": {"a": 13.362, "b": 3.725, "c": 6.569, "beta": 118.94}, "sites": [["Zr", "2a", 0, 0, 0], ["Te", "2d", 0, 0.5, 0.5], ["S", "4i", 0.1266, 0, 0.802], ["S", "4i", 0.378, 0, 0.7164]], "relaxed_in": "r²SCAN+rVV10", "starting_structure": "a calculated one from the Alexandria database"}, "ground_state": {"method": "r²SCAN+rVV10", "program": "dft", "energy_above_hull_meV_per_atom": 104, "magnetic_order": "none"}, "run_times": {"this_property": ["r²SCAN+rVV10 single point with band energies (6 atoms, 72 k-points, bands at 112 k-points): 13 s on 4 vCPUs (Intel Xeon).", "r²SCAN+rVV10 single point with band energies, 4 runs (6 atoms, 72 k-points): from 4 s to 8 s (both of those: bands at 320 k-points) on 16 vCPUs, summing to 28 s.", "BoltzTraP2, band interpolation and Boltzmann transport (6 atoms, 4 bands, 629 irreducible k-points): 9 s on 4 vCPUs (AMD EPYC).", "Together these used 8.9 vCPU-minutes."]}}